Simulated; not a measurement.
{"formula": "Nb2VW2Mo4", "space_group": "C2/m", "property": "Bader charges", "method": {"name": "r²SCAN, with Bader's analysis of the density", "program": "our DFT code", "known_error": "In our tests on over 100 crystals, our DFT code's and VASP's mean charges of an element differed by 0.01 e in the median, and by about 0.3 e at most, in perchlorates, where our DFT code's match a calculation with all the electrons."}, "notes": ["A Bader charge is not an oxidation state: in a salt it's usually smaller, and in an alloy it also counts how the atoms share the space.", "Our own script averages the atoms' charges, and gives any maximum of the density on a bond between two like atoms of a non-metal or metalloid to those atoms.", "Electrons between the atoms, as in an electride, count as an atom's unless the density has a maximum there.", "The values leave out spin–orbit coupling."], "values": {"mean_charges_e": {"Nb": 0.42, "V": 0.54, "W": -0.34, "Mo": -0.17}, "mean_basin_volumes_Å3": {"Nb": 15.3, "V": 11.8, "W": 17.7, "Mo": 16.4}}, "structure": {"cell": {"a": 13.475, "b": 3.164, "c": 7.075, "beta": 108.49}, "sites": [["Nb", "4i", 0.3362, 0, 0.9985], ["V", "2a", 0, 0, 0], ["W", "4i", 0.1095, 0, 0.6624], ["Mo", "4i", 0.2224, 0, 0.3378], ["Mo", "4i", 0.4447, 0, 0.6672]], "relaxed_in": "r²SCAN", "starting_structure": "a calculated one from the Alexandria database"}, "ground_state": {"method": "r²SCAN", "program": "our DFT code", "energy_above_hull_meV_per_atom": 57, "magnetic_order": "none"}, "run_times": {"this_property": ["Our DFT code, r²SCAN single point with Bader charges (9 atoms, 648 k-points): 25 s on 16 vCPUs (Intel Xeon)."]}}